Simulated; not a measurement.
{"what": "The passage of one Pb atom through monolayer 1H-TaS₂ with one Ta vacancy.", "series": ["Metals through monolayer 1H-TaS₂ with one Ta vacancy (the metal changes)", "Pb through openings in monolayer 1H-TaS₂ (the opening changes)", "Pb through sheets with one metal vacancy (the sheet changes)"], "method": "Plane-wave PAW DFT in our DFT code, with a smooth cutoff about 330 eV, Gaussian smearing of 0.1 eV, a dipole correction and a search for lower electronic states at each minimum and top. Structures, and every value that names no other method, are from rev-vdW-DF2 on a shifted 2×2 k-mesh, at its own lattice constant. The values of r²SCAN+rVV10, RPBE are single points at those structures, and not their own minima or saddles. RPBE has no dispersion. In our tests r²SCAN+rVV10 made cells of this sheet magnetic with no guest, which is probably false and makes that method's values noisy. Each value under energies includes the change that rev-vdW-DF2 gave on a shifted 4×4 k-mesh. The periodic cell is neutral, with one guest, and the sheet free-standing, with no substrate, metal film or field. Energies are static, with no zero-point or thermal terms, and with collinear spin and no spin–orbit coupling.", "search": "The learned potential PET-MAD-S 1.6 proposed the structures: it dropped the atom on up to ten spots of each face (or of one, where they're alike) and put it at 16 random places in the sheet, all within 2.5 Å of the defect's middle, and relaxed 6 ways through, of which 1 had its minima relaxed in DFT. The minima and tops given here were then relaxed in rev-vdW-DF2, with every atom free and the cell fixed, the tops by a climbing elastic band. The atom was also dropped into the widest channel in rev-vdW-DF2 itself. The path is the lowest over all those hops, which may be joined through copies by symmetry. Hops that looked far lower than the highest weren't climbed. No path was tried on which the atom stays behind in place of one of the sheet's, so a lower route may exist.", "lab_check": "The barriers are unchecked, as we found no measured one for a metal's passage through a known opening. Against related measurements, mostly on supported sheets or bulk crystals, r²SCAN+rVV10 missed two of our marks. Taking a top under the free atom's energy plus 0.3 eV as passable, it gave 4 of 5 reported outcomes (3 of them inferred with DFT's help), but not the only one that was blocked, Au at bilayer silica. For K on graphene it gave a binding 46% (0.46 eV) stronger, and a height just over 7% lower, than those on graphite, against marks of 25% and 7%. It met our marks on 6 bond lengths in graphene's holes (1.2% off on average; 4 are EXAFS fits of N-doped carbon powders) and on adatoms' sites and magnetism (5 of 6 right, but not Co's site).", "known_errors": "The search can miss a lower path or minimum. A second one, with other random starts and twice the effort, moved 5 of 58 random cases' barriers by over 0.1 eV: one down by 0.4 eV (53%), and four up by 8 to 14%. Another learned potential led DFT to a barrier over 0.1 eV lower in 2 of 27 (by 4 to 5%), and to such a deeper minimum in 1 of 28 (by 7% of its binding). Cells about twice as large moved 10 barriers by 0.05 eV on average (1.5% of their mean, but 45% of the smallest), and their binding energies by up to 7%, though the cases that depend most on the k-mesh weren't among them. In 4 cases VASP, on the same structures, differed by up to 0.02 eV in the barrier (at most 8%) and up to 0.13 eV in the binding energy (29% of that one).", "definitions": "A minimum counts if the guest has pulled none of the sheet's atoms from its place and lies within 3.3 Å of the defect's axis, or else only where no other was found. A landing is the lowest such one that an atom dropped from that side relaxed into, which can lie within the sheet, or at which the proposed paths stopped at over 2.1 Å from the middle on that side, if the way from there has the same top. A barrier is the path's top over that landing, so it leaves out the energy to get away again afterwards. The binding energy is the free atom's and the empty sheet's, less that of the deepest minimum that counts, which needn't lie on the path. A height is over the sheet's middle plane, as that lies about the atom. The solid metal is fcc Pb.", "empty_sheet": {"cell": "S32Ta15", "unstrained_lattice_constant_A": 3.325, "faces_are_alike": true, "widest_straight_channel_radius_to_the_nuclei_A": 1.86, "cell_moment_muB": {"rev-vdW-DF2": 0.0, "r²SCAN+rVV10": 0.96, "RPBE": 0.0}, "work_function_of_the_upper_face_eV": 5.86, "about": "This is the lowest form that was found from starts near the plain cut. One whose atoms have hopped to other sites could be lower.", "largest_move_as_the_opening_relaxed_A": 0.86}, "free_atom_moment_muB": {"rev-vdW-DF2": 2.0, "r²SCAN+rVV10": 2.0, "RPBE": 2.0}, "energies": {"barrier_from_above_eV": {"rev-vdW-DF2": 0.9, "r²SCAN+rVV10": 0.95, "RPBE": 1.13}, "binding_energy_eV": {"rev-vdW-DF2": 4.6, "r²SCAN+rVV10": 4.68, "RPBE": 4.03}, "top_over_the_free_atom_eV": {"rev-vdW-DF2": -3.71, "r²SCAN+rVV10": -3.73, "RPBE": -2.9}, "deepest_minimum_over_the_solid_metal_eV": {"rev-vdW-DF2": -1.46}, "top_over_the_solid_metal_eV": {"rev-vdW-DF2": -0.56}, "deepest_minimum_over_an_adatom_on_the_perfect_sheet_eV": {"rev-vdW-DF2": -0.82, "r²SCAN+rVV10": -1.28, "RPBE": -1.03}, "top_over_an_adatom_on_the_perfect_sheet_eV": {"rev-vdW-DF2": 0.07, "r²SCAN+rVV10": -0.32, "RPBE": 0.1}}, "agreement": {"barrier_from_above": "The 3 functionals span 0.23 eV (26% of rev-vdW-DF2's value), and agree on the sign.", "binding_energy": "The 3 functionals span 0.65 eV (14% of rev-vdW-DF2's value), and agree on the sign.", "top_over_the_free_atom": "The 3 functionals span 0.83 eV (22% of rev-vdW-DF2's value), and agree on the sign."}, "rates": {"about": "log₁₀ of the passages a second of an atom at the upper landing, by Arrhenius's law with an assumed, and not calculated, attempt frequency of 10¹³ per second. It leaves out getting away on the far side, and the atom's leaving by easier ways.", "at_100_C": {"rev-vdW-DF2": 0.8, "r²SCAN+rVV10": 0.2, "RPBE": -2.3, "spread_in_decades": 3.1}, "at_400_C": {"rev-vdW-DF2": 6.3, "r²SCAN+rVV10": 5.9, "RPBE": 4.5, "spread_in_decades": 1.7}}, "landing_from_above": {"height_A": 2.95, "nearest_neighbours_A": {"S": [2.64, 2.65, 2.65]}, "guest_hirshfeld_moment_muB": 0.0, "guest_bader_charge_e": 0.94, "sheet_bonds_opened": ["S–S from 2.12 to 3.36 Å", "S–S from 2.13 to 3.36 Å"], "largest_move_of_a_sheet_atom_A": 1.27, "cell_moment_muB": {"rev-vdW-DF2": 0.0, "r²SCAN+rVV10": 1.55, "RPBE": 0.0}, "work_function_of_the_upper_face_eV": 5.54}, "top_of_the_path": {"height_A": 1.69, "nearest_neighbours_A": {"S": [2.55, 2.57, 2.57]}, "guest_hirshfeld_moment_muB": 0.0, "guest_bader_charge_e": 0.98, "sheet_bonds_opened": ["S–S from 2.12 to 3.14 Å", "S–S from 2.13 to 3.35 Å"], "largest_move_of_a_sheet_atom_A": 1.26, "cell_moment_muB": {"rev-vdW-DF2": 0.0, "r²SCAN+rVV10": 1.41, "RPBE": 0.0}, "work_function_of_the_upper_face_eV": 5.68, "energy_of_bending_the_sheet_alone_eV": 1.61}, "path": {"about": "From above to below, in rev-vdW-DF2, without the finer mesh. Energies count from the landing from above, and the images' include the smearing's entropy.", "steps": [{"minimum_eV": 0.0, "height_A": 2.95, "nearest_neighbours_A": {"S": [2.64, 2.65, 2.65]}}, {"hop": "climbed", "top_eV": 0.9, "images_height_A": [2.95, 2.7, 1.69, 1.07, 0.55, 0.06], "images_eV": [0.0, 0.17, 0.88, 0.7, 0.51, 0.48], "images_cell_moment_muB": [0, 0, 0, 0, 0, 0]}, {"minimum_eV": 0.5, "height_A": 0.06, "nearest_neighbours_A": {"S": [2.69, 2.69, 2.69, 2.72, 2.72, 2.72], "Ta": [3.43, 3.43, 3.43, 3.43, 3.44, 3.44]}}, {"hop": "a copy of another by symmetry", "top_eV": 0.9, "images_height_A": [-0.06, -0.55, -1.07, -1.69, -2.7, -2.95], "images_eV": [0.48, 0.51, 0.7, 0.88, 0.17, 0.0], "images_cell_moment_muB": [0, 0, 0, 0, 0, 0]}, {"minimum_eV": 0.0, "height_A": -2.95, "nearest_neighbours_A": {"S": [2.64, 2.65, 2.65]}}], "crosses_this_far_from_the_axis_A": 0.0}, "structures": {"about": "Cartesian positions in Å, from rev-vdW-DF2, of the guest and of 24 of the sheet's atoms about its way.", "cell": [[13.302, 0.0, 0.0], [-6.651, 11.52, 0.0], [0.0, 0.0, 17.0]], "empty": ["S 1.64 -0.95 1.35", "S 1.39 -0.86 -0.76", "Ta -1.85 3.03 -0.14", "S -0.05 1.65 0.78", "S 0.00 1.89 -1.33", "Ta 1.71 -3.12 0.14", "S 3.42 -3.91 1.66", "S 3.33 -3.81 -1.53", "Ta 3.54 0.04 0.10", "S 5.06 -0.98 1.66", "S 4.96 -0.98 -1.55", "Ta 1.81 3.04 -0.10", "S 3.31 1.97 1.58", "S 3.36 1.88 -1.58", "S 1.63 4.79 1.55", "S -3.30 -3.82 -1.52", "Ta -3.27 -0.07 -0.10", "S -1.78 -1.04 1.64", "S -1.80 -1.02 -1.65", "S -3.28 1.90 1.48", "S -3.36 1.91 -1.67", "Ta -1.69 -2.81 0.10", "S -0.03 -3.86 1.66", "S 0.01 -3.79 -1.48"], "landing_from_above": ["Pb 0.00 0.00 3.04", "S 2.04 -1.17 1.84", "S 1.65 -0.96 -1.50", "Ta -1.56 2.88 -0.01", "S 0.00 2.36 1.84", "S 0.00 1.90 -1.49", "Ta 1.72 -2.80 0.00", "S 3.35 -3.90 1.53", "S 3.31 -3.85 -1.59", "Ta 3.29 -0.09 0.00", "S 5.05 -0.96 1.53", "S 4.98 -0.94 -1.59", "Ta 1.58 2.90 0.00", "S 3.29 1.90 1.53", "S 3.28 1.89 -1.52", "S 1.70 4.86 1.54", "S -3.31 -3.86 -1.60", "Ta -3.28 -0.09 -0.02", "S -2.04 -1.17 1.83", "S -1.65 -0.96 -1.50", "S -3.30 1.90 1.51", "S -3.29 1.90 -1.53", "Ta -1.72 -2.82 -0.01", "S 0.00 -3.80 1.52", "S 0.00 -3.79 -1.53"], "top_of_the_path": ["Pb 0.17 -0.10 1.92", "S 2.37 -1.37 2.10", "S 1.29 -0.75 -0.77", "Ta -1.59 2.93 -0.16", "S -0.03 2.46 1.74", "S 0.00 1.95 -1.57", "Ta 1.76 -2.92 0.18", "S 3.43 -3.99 1.63", "S 3.28 -3.76 -1.54", "Ta 3.41 -0.07 0.18", "S 5.17 -0.98 1.63", "S 4.90 -0.96 -1.54", "Ta 1.61 2.94 -0.05", "S 3.29 1.94 1.58", "S 3.28 1.82 -1.48", "S 1.71 4.86 1.51", "S -3.31 -3.86 -1.65", "Ta -3.33 -0.08 -0.16", "S -2.14 -1.20 1.74", "S -1.69 -0.97 -1.57", "S -3.27 1.89 1.38", "S -3.33 1.92 -1.66", "Ta -1.74 -2.86 -0.05", "S -0.04 -3.82 1.58", "S 0.06 -3.75 -1.48"]}, "run_times": ["relaxation with rev-vdW-DF2 in our DFT code (3 atoms): 9 s on 8 vCPUs (AMD EPYC).", "starting structures, relaxed by the learned potential PET-MAD-S 1.6 (47 atoms): 48 s on 4 vCPUs (AMD EPYC).", "rev-vdW-DF2 relaxations in our DFT code, with searches for lower electronic states, 28 runs (47 to 48 atoms): 83 to 653 s each on 16 vCPUs (AMD EPYC, Intel Xeon).", "a search for resting places and paths, by the learned potential PET-MAD-S 1.6 (48 atoms): 384 s on 8 vCPUs (Intel Xeon).", "rev-vdW-DF2 climbing elastic band in our DFT code, with a search for lower electronic states at its top, 3 runs (48 atoms): 267 to 914 s each on 16 vCPUs (AMD EPYC, Intel Xeon).", "single points in our DFT code, with searches for lower electronic states, by rev-vdW-DF2, r²SCAN+rVV10, RPBE, 4 runs (1 to 48 atoms): 128 to 2,959 s each on 16 vCPUs (AMD EPYC, Intel Xeon).", "single points in our DFT code, with searches for lower electronic states, by rev-vdW-DF2 (47 atoms): 149 s on 16 vCPUs (AMD EPYC).", "rev-vdW-DF2 relaxation of the solid metal in our DFT code (1 atoms): 15 s on 8 vCPUs (AMD EPYC)."]}